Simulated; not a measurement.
{"formula": "Cu6Ag", "space_group": "Immm", "property": "relaxed structure and formation energy", "method": {"name": "r²SCAN", "program": "dft", "known_error": "On alloys and other crystals with few anions or none in our tests, it missed measured formation enthalpies by 0.05 eV per atom and volumes by 1.5% on average. Its competing phases and elements may have used any of our builds. Put on one zero, their energies agreed within 0.13 meV per atom in nine of ten, but about one magnetic run in fifty ended in another state."}, "notes": ["A learned potential took the relaxation's first steps, and DFT finished it. No distortion of lower symmetry was looked for, except any that an order of spins or orbitals brings, so the crystal may be unstable against one.", "The hull is built from a list of measured and predicted phases of these elements, in the same method. Most of those were relaxed by a learned potential and then loosely by DFT, which in a few left the potential's cell as it was.", "In our tests the cohesive energies of 22 transition metals missed by 0.4 eV per atom on average, and a compound carries its elements' errors in proportion.", "The states at the Fermi level are averaged over about 0.1 eV.", "A label such as Cu1 counts that element's sites, in the structure's order.", "The formation energy is relative to fcc Cu and fcc Ag.", "Our list of phases has no other structure of this formula, so none was compared."], "structure": {"cell": {"a": 2.638, "b": 3.479, "c": 18.807}, "sites": [["Cu", "4i", 0, 0, 0.1485], ["Cu", "4i", 0, 0, 0.2835], ["Cu", "4i", 0, 0, 0.4172], ["Ag", "2a", 0, 0, 0]], "relaxed_in": "r²SCAN", "before_relaxation": {"source": "a calculated one from the Open Quantum Materials Database", "space_group": "Immm", "cell": {"a": 2.647, "b": 3.639, "c": 18.72}, "sites": [["Cu", "4i", 0, 0, 0.1481], ["Cu", "4i", 0, 0, 0.2839], ["Cu", "4i", 0, 0, 0.4192], ["Ag", "2a", 0, 0, 0]]}}, "values": {"formation_energy_eV_per_atom": 0.057, "energy_above_hull_meV_per_atom": 57, "cohesive_energy_eV_per_atom": 3.69, "band_gap_eV": 0.0, "states_at_fermi_level_per_eV_per_atom": 0.3, "unenhanced_sommerfeld_coefficient_mJ_per_K2_per_mol_of_atoms": 0.7, "density_g_per_cm3": 9.41, "volume_Å3_per_atom": 12.33, "magnetic_order": "none", "dimensions_of_bonding": 3, "is_polar": false, "nearest_neighbours_Å": {"Cu–Cu": 2.51, "Ag–Ag": 2.64}, "neighbours": {"Cu1": "11 Cu at 2.51 to 2.64 Å and 1 Ag at 2.79 Å [cuboctahedron]", "Cu2": "12 Cu at 2.52 to 2.64 Å [cuboctahedron]", "Cu3": "8 Cu (7 at 2.51 to 2.64 and 1 at 3.11 Å) and 4 Ag at 2.68 Å", "Ag": "2 Ag at 2.64 Å and 10 Cu (8 at 2.68 and 2 at 2.79 Å) [cuboctahedron]"}, "lowest_mixture_of_other_formulas": [{"formula": "Cu", "share_of_atoms": 0.857}, {"formula": "Ag", "share_of_atoms": 0.143}], "energy_above_that_mixture_meV_per_atom": 57}, "notes_on_the_results": {"notes": ["The relaxed crystal is itself among the listed phases, one from OQMD.", "No lower state came from starting with parallel spins."]}, "run_times": {"relaxation_and_ground_state": ["The learned potential PET-MAD, first guess at the structure, which DFT may not use (7 atoms): 13 s on 4 vCPUs (Intel Xeon).", "r²SCAN single point, 5 runs (7 atoms): from 5 s (392 k-points, light settings) to 41 s (1,152 k-points) on 4 vCPUs, summing to 85 s.", "r²SCAN relaxation, 2 runs (7 atoms): 13 s (392 k-points, 6 steps) and 26 s (1,152 k-points, 5 steps) on 4 vCPUs.", "r²SCAN single point with band energies (7 atoms, 640 k-points, bands at 451 k-points): 29 s on 4 vCPUs (AMD EPYC 9R14).", "Together these used 11 vCPU-minutes."]}}